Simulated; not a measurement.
{"step": "Al(C2H5)(Cp)* → Al(Cp)* + C2H5*", "abbreviations": {"Cp": "cyclopentadienyl, C5H5"}, "face": "γ-TiAl(110)", "about": "Part of a network of reactions for the thermal atomic layer deposition of TiAl on itself. The slab was cut from the crystal at rev-vdW-DF2's lattice (a = 2.808, c = 4.064 Å), and is 8.4 Å thick, with its lowest 57% of atoms held and Al outermost. Its indices are those of the usual four-atom cell, whose a is √2 times that one. In rev-vdW-DF2 it had the lowest surface energy, by only 1 to 3%, of 8 endings of 5 low-index faces that aren't polar, each in its smallest cell, at chemical potentials midway between those of the film's equilibria with its two neighbouring solids. In rev-vdW-DF2's tests of this slab with Cl, CO and an adatom, a finer k-mesh than the energies' moved an energy of adsorption by up to 0.02 eV (1.3%), a wider cell (where the site was the same) by 0.02 eV (1.4%), and more held layers by 0.09 eV (6.0%), where the percentages are of those energies' mean size. The film is taken to be this form of the crystal, though it may grow in another, or be amorphous. The clean slab has no moment in rev-vdW-DF2, but r²SCAN+rVV10 has a magnetic state that is 5 meV an atom lower, which isn't used.", "method": "Plane-wave PAW DFT in our DFT code. rev-vdW-DF2 made the structures and vibrations, from starts that learned potentials proposed, and r²SCAN+rVV10, optB88-vdW and RPBE are single points on those structures. optB88-vdW is close kin to rev-vdW-DF2, so their agreement shows little, and RPBE has no dispersion, so it binds large fragments too weakly. A star marks what is adsorbed. Each fragment is alone in its cell on a clean face, where a film that grows is crowded and rough. Energies are electronic, with no zero-point energy unless they say so. The slab is Al48Ti36, with its lowest 48 atoms held, in a cell of 1.37 nm² by 25 Å, with a dipole correction. Its k-mesh is 2×2 shifted for structures and 3×3 for energies, which are extrapolated from a Gaussian smearing of 0.2 eV. Each energy had a search for lower electronic states. rev-vdW-DF2's also tested for a magnet, and the other methods have spin only where it found one. Wavenumbers are with the slab held still, so by the reduced mass the stretch of a bond to one of its atoms is too low, by up to about half where that atom is much the lighter. Reactants and products are each at their lowest found, and apart, from runs that aren't among those timed here. Atoms count as bonded within 1.22 times the sum of their covalent radii plus 0.1 Å, and hollows of different stacking aren't told apart.", "search": "The learned potential PET-MAD began 18 scans and 40 guesses with the bonds half made, and refined the lowest, which it also tried at 24 other places. Another learned potential climbed from 32 copies of the lowest tops. DFT tried 4 of the lowest paths, and a lower one may exist. Moves between sites and conformers are taken to be faster than the step. One calculator jumped between all these structures, which is the likely cause of any warning on its trajectory's energy.", "known_errors": ["Against 15 barriers of small molecules on Ru, Rh, Ir and NiAl, derived from measurements (three are those of functionals that match molecular beams, one of them RPBE), the mean absolute error was 0.41 eV (46% of the mean size) in rev-vdW-DF2, 0.50 (55%) in r²SCAN+rVV10, 0.35 (39%) in optB88-vdW and 0.16 (18%) in RPBE. On average rev-vdW-DF2 put the 7 from the gas 0.56 eV (77%) too low, the 5 splittings on the surface 0.29 eV (31%) too low and the 3 recombinations 0.28 eV (22%) too high. In rev-vdW-DF2, 29 differences between them of over 0.2 eV (0.87 on average) were 58% off, and 86% had the right sign. So rev-vdW-DF2 missed our pass mark (0.2 eV and 25%, with differences under 50% off and 85% right in sign). RPBE met it. Trends between faces are barely tested. No measured case had a halogen, a precursor or a large ligand, or was on Mo or a silicide.", "In all 26 whole reactions that were checked against tabulated enthalpies (of metal halides, carbonyls and RuO₄), all four methods put the way from the gaseous precursor to the film too far uphill, by a mean 1.6 to 1.9 eV a molecule (47% to 57% of the mean size). Their spread doesn't show this error, and how it's shared among the steps is unknown.", "A random 162 steps were searched again on PET-MAD alone, about three times as hard and from another seed. In rev-vdW-DF2 its top was over 0.1 eV lower (about 14% of a typical barrier) in 24, and that much higher in 11. Only 10 of the lower ones were converged saddles that lead to the products, and those were at most 0.5 eV lower.", "As a test of the program alone, VASP made r²SCAN+rVV10 single points on the same structures for 1099 steps of smaller fragments without spin. Its barriers differed from our DFT code's by a mean 0.004 eV (0.6% of their mean size), and by at most 0.03."], "outcome": "The top is a saddle that was converged on DFT's forces, with a negative curvature along its mode. DFT relaxations from its two sides gave the structures before and after it. Those could stop at 0.05 eV/Å, so either may be a shelf and no true minimum.", "top_above_the_reactants_eV": {"rev-vdW-DF2": 0.03, "r²SCAN+rVV10": 0.04, "optB88-vdW": 0.02, "RPBE": 0.03, "range": "0.02 eV, of values near zero (0.02 eV without RPBE)"}, "reaction_energy_eV": {"rev-vdW-DF2": -0.01, "r²SCAN+rVV10": -0.03, "optB88-vdW": -0.01, "RPBE": -0.32, "range": "0.31 eV, of values near zero (0.02 eV without RPBE)", "signs": "too near zero to tell"}, "rates": {"about": "By transition-state theory, at kT/h over the highest in free energy of the top and the two sides, with no tunnelling, diffusion or count of equivalent paths. Where two fragments meet, a constant is per site, and is to be multiplied by both coverages. The adsorbate's atoms vibrate harmonically on a rigid slab, with imaginary modes and those under 50 cm⁻¹ raised to that, which understates the entropy of what is loosely bound.", "°C": [200, 300, 400], "forward": {"rev-vdW-DF2_zero_point_change_to_the_top_eV": -0.01, "rev-vdW-DF2_prefactor_over_the_top_at_300_°C_per_s": "2.5e+12", "log10_rate_constant_per_s": {"rev-vdW-DF2": [12.2, 12.3, 12.3], "r²SCAN+rVV10": [12.1, 12.2, 12.3], "optB88-vdW": [12.3, 12.3, 12.4], "RPBE": [12.2, 12.3, 12.3], "range": [0.2, 0.1, 0.1], "range_without_RPBE": [0.2, 0.1, 0.1]}}, "backward": {"rev-vdW-DF2_zero_point_change_to_the_top_eV": -0.02, "rev-vdW-DF2_prefactor_over_the_top_at_300_°C_per_s": "2.8e+11", "log10_rate_constant_per_s": {"rev-vdW-DF2": [11.3, 11.3, 11.3], "r²SCAN+rVV10": [10.9, 11.0, 11.1], "optB88-vdW": [11.3, 11.3, 11.3], "RPBE": [8.0, 8.6, 9.0], "range": [3.3, 2.7, 2.3], "range_without_RPBE": [0.4, 0.3, 0.2]}}}, "in_rev-vdW-DF2": {"apart": {"Al(C2H5)(Cp)*": "Al to 3 Al and 1 Ti; C to 1 Al (×2)", "Al(Cp)*": "Al to 4 Al and 1 Ti", "C2H5*": "C to 1 Al"}, "along_the_path": {"before": {"eV_against_the_top_on_the_structures_mesh": -0.01, "parting_Al1–C2_Å": 2.17, "bonded": "Al to 3 Al and 1 Ti; C to 1 Al"}, "top": {"eV_against_the_top_on_the_structures_mesh": 0.0, "parting_Al1–C2_Å": 2.5, "bonded": "Al to 4 Al and 1 Ti; C to 1 Al"}, "after": {"eV_against_the_top_on_the_structures_mesh": -0.04, "parting_Al1–C2_Å": 3.17, "bonded": "Al to 4 Al and 1 Ti; C to 1 Al"}}, "at_the_top": {"bonds_to_the_slab_Å": {"Al1–Ti(s)": [2.55], "Al1–Al(s)": [2.59, 2.82, 2.86, 3.05], "C2–Al(s)": [2.13]}, "own_bonds_Å": {"Al1–C2": 2.5, "C2–C5": 1.53, "C9–C11": 1.39, "C11–C13": 1.43, "C13–C15": 1.39, "Al1–C17": 2.09, "C9–C17": 1.46, "C15–C17": 1.45}, "bader_charge_e": -0.94, "bader_charges_e": {"Al1": 0.58, "C2": -0.75, "C5": 0.02, "C9": -0.13, "C11": -0.09, "C13": -0.13, "C15": -0.1, "C17": -0.5}, "work_function_eV": {"clean": 4.29, "with_it": 3.89}, "d_band_centre_of_the_bonded_atoms_when_clean_eV": 1.13, "largest_move_of_a_slab_atom_Å": 0.3, "wavenumbers_cm-1": "8 46 72 79 94 114 130 145 172 202 206 216 263 369 412 500 578 621 730 756 761 818 821 854 866 881 921 973 977 995 1045 1063 1102 1141 1189 1236 1305 1361 1369 1391 1400 1434 1438 1460 2890 2900 2917 2951 2983 3081 3111 3117 3128 3136", "structure_Å": "Al1 0.00 0.00 1.24; C2 -1.94 -1.13 2.34; H3 -1.05 -1.45 2.91; H4 -2.55 -2.06 2.34; C5 -2.72 -0.03 3.06; H6 -3.71 0.11 2.60; H7 -2.22 0.96 3.00; H8 -2.88 -0.25 4.13; C9 1.67 -0.70 3.11; H10 1.38 -1.73 3.32; C11 2.95 -0.26 2.79; H12 3.83 -0.88 2.67; C13 2.91 1.17 2.67; H14 3.78 1.80 2.47; C15 1.61 1.60 2.90; H16 1.27 2.64 2.91; C17 0.77 0.45 3.13; H18 -0.12 0.50 3.76; Ti(s) 0.19 0.29 -1.28; Al(s) 2.29 -1.12 0.03; Al(s) -2.08 -1.14 0.21; Al(s) 2.24 1.69 0.04; Al(s) -1.92 1.70 -0.04"}}, "doubts": ["Some of these results are doubtful; see the notes after them."], "notes_on_the_results": {"doubts": ["On a rigid slab the saddle has no imaginary mode, so its lowest one is left out of the rates."]}, "run_times": ["a search for a fragment's poses with the learned potential PET-MAD (102 atoms): 987 s on 16 vCPUs (AMD EPYC).", "a search for a step's saddles with the learned potential PET-MAD (102 atoms): 1,642 s on 16 vCPUs (AMD EPYC).", "rev-vdW-DF2 search for a saddle and its ends in our DFT code, with the learned potential PET-MAD choosing the steps, 2 runs (102 atoms): 837 to 991 s each on 16 vCPUs (Intel Xeon).", "rev-vdW-DF2 relaxation of a slab in our DFT code (84 atoms): 24 s on 16 vCPUs (AMD EPYC).", "rev-vdW-DF2 single point on a slab in our DFT code, with a search for lower electronic states, 3 runs (84 to 102 atoms): 22 to 585 s each on 16 vCPUs (AMD EPYC, Intel Xeon).", "r²SCAN+rVV10 single point on a slab in our DFT code, with a search for lower electronic states, 2 runs (84 to 102 atoms): 85 to 269 s each on 16 vCPUs (AMD EPYC, Intel Xeon).", "optB88-vdW single point on a slab in our DFT code, with a search for lower electronic states, 2 runs (84 to 102 atoms): 35 to 41 s each on 16 vCPUs (AMD EPYC).", "RPBE single point on a slab in our DFT code, with a search for lower electronic states, 2 runs (84 to 102 atoms): 26 to 38 s each on 16 vCPUs (AMD EPYC).", "searches for saddles and their ends with a learned potential, and not DFT (102 atoms): 37 s on one shared H100.", "rev-vdW-DF2 force constants of an adsorbate by finite differences in our DFT code, 3 runs (102 atoms): 465 to 502 s each on 16 vCPUs (AMD EPYC)."]}